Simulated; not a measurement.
{"formula": "HfZrO4", "space_group": "P-1", "property": "a dopant's or impurity's charge states, levels and formation energy", "of": {"defect": "Ge on Zr's site"}, "series": ["Guests on Zr's site in HfZrO4 (P-1)", "Ge on Zr's site in different crystals"], "results": {"r²SCAN": {"method": {"name": "r²SCAN supercell at one k-point, searched from several starting structures in PBEsol, corrected for its size, and set against HSE06's band edges, with the energies of the states that are stable or nearly so from a larger supercell of 144 atoms", "program": "VASP 6.6.1 for the supercells and the alignment of the band edges, and our DFT code for the host's permittivities, gap in HSE06 and competing phases, with our own scripts for the search, the relaxations and the size correction", "known_error": "As it's run here, against 16 measured levels of s and p elements on a site (12 in Si or Ge), this method was 0.09 eV off on average, or 7% of the gap (34% at worst), where guessing mid-gap is 31% off. That passed our mark. It gave no value for 2 more. The tests of the method as it's run here weren't blind: the calculation, and our rules for which values count, were refined after results on those cases had been seen, though nothing was fitted to them. Localised holes have come out as much as 0.8 eV too deep, which for Zn in Ga₂O₃ was 108% of the measured depth. Formation energies were checked only for 8 interstitial 3d metals in Si, and were 0.43 eV (16%) from measured ones on average, and mostly too low.", "formation_energies": "They are VASP's, all lowered by 0.06 eV, which is our DFT code's difference from it on single points at a charge of 0, each with its own elements. That is because VASP's PAW files here are lighter. At a charge of −2 the shifted energy still lies about 0.13 eV below our DFT code's."}, "values": {"host_band_gap_in_HSE06_eV": 5.38, "stable_charges": [2, 1, 0, -2], "transition_levels": [{"charges": "+2/+1", "rests_on": "the carrier's orbital in the distorted cell without it, which avoids self-interaction", "above_valence_band_eV": 0.72, "below_conduction_band_eV": 4.66}, {"charges": "+1/0", "rests_on": "the carrier's orbital in the distorted cell without it, which avoids self-interaction", "above_valence_band_eV": 0.8, "below_conduction_band_eV": 4.58, "kind": "hole localised at the defect"}, {"charges": "0/-2", "above_valence_band_eV": 3.69, "below_conduction_band_eV": 1.68}], "formation_energy_with_fermi_level_at_valence_band_top_eV": {"+2": -0.04, "+1": 0.68, "0": 1.48, "-1": 5.35, "-2": 8.87}, "formation_energy_with_fermi_level_in_mid_gap_eV": 1.48, "growth_for_these_energies": {"favours_the_defect": "most", "chemical_potentials_from_elements_at_0_K_eV": {"Ge": -3.41, "Zr": -9.04}, "in_equilibrium_with": ["solid Zr₃GeO₈ (structure from our own calculations)", "solid ZrO₂ from the Materials Project"]}, "unpaired_electrons": {"+2": 0, "+1": 1, "0": 0, "-2": 0}, "capture_of_a_carrier": {"charge_before": -2, "captures": "hole", "zero_phonon_line_eV": 3.52, "relaxation_energy_eV": 1.08, "mean_phonon_energy_meV": 65, "huang_rhys_factor": 16.7, "classical_barrier_to_nonradiative_capture_eV": 1.38, "emission_peak_if_radiative_eV": 2.44, "emission_width_at_300_K_eV": 0.68}, "further_charges_may_be_stable": true}, "bader_charges": {"method": "Bader's partition of r²SCAN's density in our DFT code, on VASP's structures and spins, in units of e. They are usually much smaller than formal charges.", "by_the_cell's_charge": {"+2": {"guest": 2.53, "atom_that_it_replaces": 2.69, "nearest_neighbours": [{"element": "O", "count": 6, "mean_charge": -1.23, "in_the_perfect_crystal": -1.35}]}, "0": {"guest": 2.48, "atom_that_it_replaces": 2.69, "nearest_neighbours": [{"element": "O", "count": 6, "mean_charge": -1.33, "in_the_perfect_crystal": -1.35}]}, "−2": {"guest": 1.41, "atom_that_it_replaces": 2.69, "nearest_neighbours": [{"element": "O", "count": 3, "mean_charge": -1.33, "in_the_perfect_crystal": -1.33}]}}}, "second_code": {"method": "Our DFT code repeated the stable states in r²SCAN as single points on VASP's structures and spins, with its own PAW files and its own energies of the elements. It then searched each for a lower electronic state, with the spin free and the atoms held. The structures, the band edges, any change in a larger supercell and any hydrogen-like estimate are taken from the first calculation, so those aren't checked. For a localised carrier only the closed shell at its structure was repeated, since its energy is taken from that.", "levels_above_valence_band": {"(+2/+1)": {"VASP_eV": 0.72, "dft_eV": 0.78, "difference_as_percent_of_the_gap": 1.2}, "(+1/0)": {"VASP_eV": 0.8, "dft_eV": 0.8, "difference_as_percent_of_the_gap": -0.1}, "(0/−2)": {"VASP_eV": 3.69, "dft_eV": 3.76, "difference_as_percent_of_the_gap": 1.2}}, "formation_energy_from_the_elements_in_mid_gap": {"VASP_eV": 7.17, "dft_eV": 7.12, "difference_as_percent": -0.8}, "search_by_charge": {"+2": "It found no state more than 0.05 eV lower.", "0": "It found no state more than 0.05 eV lower.", "−2": "It found no state more than 0.05 eV lower."}}, "g0w0": {"method": "Our DFT code ran G₀W₀ from r²SCAN, without spin–orbit coupling, on the host's own cell, with a k-mesh of 3×3×3, and on the defect's closed shells, with the supercell's 72 sites and one k-point. A closed shell's quasiparticle gives the level with the atoms held, and our own code corrects that for the cell's size, taking its charge as a point. VASP's energy of the relaxation that follows is added where an electron leaves, and subtracted where one arrives. A level that takes several electrons at once is the mean of its steps. These levels weren't converged in the cell's size or checked against measurements, and a d or f level can depend strongly on the functional from which G₀W₀ starts.", "host's_gap_eV": 5.74, "levels": {"(0/−2)": {"r²SCAN's_level_as_percent_of_HSE06's_gap": 69, "G₀W₀'s_level_above_its_valence_band_eV": 3.91, "as_percent_of_its_gap": 68, "steps": [{"from_charge": 0, "to_charge": -1, "G₀W₀'s_level_with_the_atoms_held_eV": 5.66, "r²SCAN's_relaxation_energy_eV": 1.4, "change_in_a_larger_supercell_eV": -0.01}, {"from_charge": -2, "to_charge": -1, "G₀W₀'s_level_with_the_atoms_held_eV": 2.48, "r²SCAN's_relaxation_energy_eV": 1.08}]}}}}, "HSE06": {"method": {"name": "HSE06 supercell at one k-point, with the atoms relaxed from where r²SCAN left them after a search in PBEsol, and corrected for its size, with r²SCAN's changes of energy in a larger supercell of 144 atoms", "program": "Our DFT code, after the semilocal runs in VASP 6.6.1, with our own scripts for the search, the relaxations and the size correction", "known_error": "As it's run here, against 18 measured levels of s and p elements on a site (13 in Si or Ge), this method was 0.08 eV off on average, or 9% of the gap (36% at worst), and mostly too high, where guessing mid-gap is 32% off. That passed our mark. The tests of the method as it's run here weren't blind: the calculation, and our rules for which values count, were refined after results on those cases had been seen, though nothing was fitted to them. It usually binds a localised hole less deeply than the study in r²SCAN does."}, "values": {"host_band_gap_eV": 5.45, "stable_charges": [2, 0, -2], "transition_levels": [{"charges": "+2/0", "above_valence_band_eV": 0.94, "below_conduction_band_eV": 4.51}, {"charges": "0/-2", "above_valence_band_eV": 3.8, "below_conduction_band_eV": 1.64}], "further_charges_may_be_stable": true}}, "DD-RSH-CAM": {"method": {"name": "DD-RSH-CAM supercell at one k-point, with the atoms relaxed from where r²SCAN left them after a search in PBEsol, and corrected for its size, with r²SCAN's changes of energy in a larger supercell of 144 atoms", "program": "Our DFT code, after the semilocal runs in VASP 6.6.1, with our own scripts for the search, the relaxations and the size correction", "known_error": "As it's run here, against 16 measured levels of s and p elements on a site (13 in Si or Ge), this method was 0.10 eV off on average, or 10% of the gap (42% at worst), and mostly too high, where guessing mid-gap is 31% off. That passed our mark. It gave no value for 2 more. The tests of the method as it's run here weren't blind: the calculation, and our rules for which values count, were refined after results on those cases had been seen, though nothing was fitted to them. Localised holes have come out over 1 eV too deep, which for Li in MgO is over 150% of the measured depth."}, "values": {"host_band_gap_eV": 6.53, "stable_charges": [2, 0, -2], "transition_levels": [{"charges": "+2/0", "above_valence_band_eV": 1.68, "below_conduction_band_eV": 4.85}, {"charges": "0/-2", "above_valence_band_eV": 4.57, "below_conduction_band_eV": 1.96}], "further_charges_may_be_stable": true}}}, "formation_energy_from_the_elements_in_mid_gap": {"about": "The guest comes from its element at 0 K, and any atom that it replaces returns to its own, so no compound limits their chemical potentials. The Fermi level is in the middle of HSE06's gap, and each method has its own lowest charge there. The elements have r²SCAN's structures and magnetic orders in each method, but for weak moments and moves worth under 0.05 eV, and any change that r²SCAN found in a larger supercell is added in each. Unless it's noted otherwise, the r²SCAN and rev-vdW-DF2 values are VASP's, shifted by our DFT code's difference from it on single points in r²SCAN. The HSE06 value comes from the same code and supercells as its levels, with no dispersion forces. The rev-vdW-DF2 value comes from single points in VASP on r²SCAN's structures and spins, at each charge within 0.5 eV of the lowest in r²SCAN. HSE06's and rev-vdW-DF2's formation energies haven't been checked against measurements. HSE06's value rests on elemental Zr, and a hybrid is poorly suited to a metal with partly filled d bands.", "r²SCAN": {"program": "VASP, shifted towards our DFT code", "charge": 0, "energy_eV": 7.12}, "HSE06": {"program": "our DFT code", "charge": 0, "energy_eV": 7.06, "by_charge_with_fermi_level_at_valence_band_top_eV": {"+2": 5.18, "0": 7.06, "−2": 14.66}}, "rev-vdW-DF2": {"program": "VASP, shifted towards our DFT code", "charge": 0, "energy_eV": 6.75}, "agreement": {"on_the_sign": "they agree", "spread_eV": 0.37, "spread_as_percent_of_the_mean_size": 5}}, "explaining_quantities": {"about": "These are for the first supercell, and the charges that came out stable, except those whose energy is only an estimate. Each functional relaxes from the last one's structure, and stops once it's predicted to gain under 8 meV more (16 in r²SCAN, after its first step), so distances may be a few hundredths of an Å off its own minimum, or still the last one's. One k-point can split bonds that should be equal, by as much as 6% for a soft centre in a narrow gap, and so a splitting of that size doesn't show a real distortion. A guest's move off its site may be false too. Orbitals are Kohn–Sham ones at the supercell's one k-point, which misses the band edges, and count from that functional's own valence-band top with no correction for the cell's charge, so they aren't transition levels. The nearest atoms needn't all be bonded.", "host_band_edges_on_r²SCAN's_structure_with_the_mean_potentials_aligned": {"r²SCAN": {"valence_band_top_eV": 0.0, "conduction_band_bottom_eV": 4.29}, "HSE06": {"valence_band_top_eV": -0.7, "conduction_band_bottom_eV": 4.68}}, "host_static_permittivity_in_r²SCAN_principal_values": [15.5, 19.6, 21.4], "r²SCAN": {"moments_and_shares": "within VASP's atomic spheres", "nearest_atoms_of_the_replaced_atom_Å": {"O": [2.06, 2.07, 2.15, 2.16, 2.18, 2.26, 2.27]}, "by_charge": {"+2": {"nearest_atoms_Å": {"O": [1.85, 1.88, 1.9, 1.94, 1.95, 2.1, 2.74]}, "guest_off_its_site_Å": 0.45, "largest_move_of_a_host_atom_Å": 1.07, "the_cell's_moment_μB": 0, "highest_filled_orbital": {"eV": -0.1, "percent_on_the_guest": 0}, "lowest_empty_orbital": {"eV": 3.37, "percent_on_the_guest": 1}}, "+1": {"nearest_atoms_Å": {"O": [1.86, 1.92, 1.93, 1.95, 1.97, 2.02, 2.93]}, "guest_off_its_site_Å": 0.35, "largest_move_of_a_host_atom_Å": 0.36, "percent_of_the_trapped_carrier_on_the_guest": 0}, "0": {"nearest_atoms_Å": {"O": [1.87, 1.92, 1.93, 1.97, 1.98, 2.19, 2.82]}, "guest_off_its_site_Å": 0.22, "largest_move_of_a_host_atom_Å": 0.35, "the_cell's_moment_μB": 0, "highest_filled_orbital": {"eV": -0.02, "percent_on_the_guest": 0}, "lowest_empty_orbital": {"eV": 4.15, "percent_on_the_guest": 22}}, "-2": {"nearest_atoms_Å": {"O": [1.99, 1.99, 2.08, 2.52, 2.56, 2.57, 2.63]}, "guest_off_its_site_Å": 0.24, "largest_move_of_a_host_atom_Å": 0.25, "the_cell's_moment_μB": 0, "highest_filled_orbital": {"eV": 2.05, "percent_on_the_guest": 40}, "lowest_empty_orbital": {"eV": 4.52, "percent_on_the_guest": 0}}}}, "HSE06": {"moments_and_shares": "Hirshfeld's and Voronoi's, in our DFT code", "nearest_atoms_of_the_replaced_atom_Å": {"O": [2.05, 2.06, 2.14, 2.16, 2.17, 2.26, 2.27]}, "by_charge": {"+2": {"nearest_atoms_Å": {"O": [1.86, 1.89, 1.93, 1.94, 2.09, 2.72]}, "guest_off_its_site_Å": 0.46, "largest_move_of_a_host_atom_Å": 1.08, "the_cell's_moment_μB": 0, "highest_filled_orbital": {"eV": -0.1, "percent_on_the_guest": 0}, "lowest_empty_orbital": {"eV": 5.32, "percent_on_the_guest": 2}}, "0": {"nearest_atoms_Å": {"O": [1.86, 1.9, 1.92, 1.96, 1.97, 2.19, 2.84]}, "guest_off_its_site_Å": 0.21, "largest_move_of_a_host_atom_Å": 0.37, "the_cell's_moment_μB": 0, "highest_filled_orbital": {"eV": -0.01, "percent_on_the_guest": 0}, "lowest_empty_orbital": {"eV": 5.38, "percent_on_the_guest": 14}}, "-2": {"nearest_atoms_Å": {"O": [1.95, 1.97, 2.05, 2.57, 2.6, 2.61, 2.67]}, "guest_off_its_site_Å": 0.27, "largest_move_of_a_host_atom_Å": 0.28, "the_cell's_moment_μB": 0, "highest_filled_orbital": {"eV": 2.41, "percent_on_the_guest": 40}, "lowest_empty_orbital": {"eV": 5.7, "percent_on_the_guest": 0}}}}, "DD-RSH-CAM": {"moments_and_shares": "Hirshfeld's and Voronoi's, in our DFT code", "nearest_atoms_of_the_replaced_atom_Å": {"O": [2.05, 2.06, 2.13, 2.15, 2.16, 2.26, 2.28]}, "by_charge": {"+2": {"nearest_atoms_Å": {"O": [1.85, 1.88, 1.92, 1.92, 2.06, 2.71]}, "guest_off_its_site_Å": 0.46, "largest_move_of_a_host_atom_Å": 1.1, "the_cell's_moment_μB": 0, "highest_filled_orbital": {"eV": -0.11, "percent_on_the_guest": 0}, "lowest_empty_orbital": {"eV": 6.6, "percent_on_the_guest": 5}}, "0": {"nearest_atoms_Å": {"O": [1.85, 1.85, 1.89, 1.91, 1.93, 2.35, 2.86]}, "guest_off_its_site_Å": 0.19, "largest_move_of_a_host_atom_Å": 0.45, "the_cell's_moment_μB": 0, "highest_filled_orbital": {"eV": -0.05, "percent_on_the_guest": 0}, "lowest_empty_orbital": {"eV": 6.66, "percent_on_the_guest": 9}}, "-2": {"nearest_atoms_Å": {"O": [1.92, 1.93, 2.0, 2.65, 2.65, 2.69, 2.72]}, "guest_off_its_site_Å": 0.33, "largest_move_of_a_host_atom_Å": 0.31, "the_cell's_moment_μB": 0, "highest_filled_orbital": {"eV": 2.85, "percent_on_the_guest": 44}, "lowest_empty_orbital": {"eV": 6.78, "percent_on_the_guest": 0}}}}}, "structure": {"host": {"relaxed_in": "r²SCAN", "relaxed_by": "our DFT code", "cell": {"a": 5.133, "b": 5.204, "c": 5.312, "alpha": 89.89, "beta": 80.57, "gamma": 89.85}, "sites": [["Hf", "2i", 0.2229, 0.4587, 0.2084], ["Zr", "2i", 0.2246, 0.0427, 0.7095], ["O", "2i", 0.0505, 0.7554, 0.9784], ["O", "2i", 0.052, 0.7403, 0.4782], ["O", "2i", 0.4289, 0.167, 0.3435], ["O", "2i", 0.4318, 0.3345, 0.8447]], "starting_structure": "an ordered model of a disordered alloy, made by putting other elements into a structure from the Materials Project or the Crystallography Open Database and relaxing it with the learned potential PET-OMat"}, "defect_in_r²SCAN": {"supercell_vectors_Å": [[-6.006, 5.199, -5.218], [-6.042, -5.209, -5.214], [-3.35, 0.023, 10.493]], "the_16_nearest_atoms_from_the_guest_by_charge_Å": {"+2": [["O", 1.69, -0.76, 0.02], ["O", -0.99, -1.27, -0.96], ["O", 0.76, 0.97, -1.44], ["O", 0.26, 1.49, 1.21], ["O", -0.67, -0.99, 1.54], ["O", -1.54, 1.29, -0.61], ["O", -1.01, 1.55, 2.02], ["Zr", 2.52, -0.12, -1.91], ["Hf", -2.19, -2.3, 0.72], ["Zr", -2.65, -0.1, -1.91], ["O", 1.31, -1.62, -2.63], ["Hf", -0.39, 2.47, -2.28], ["O", -3.4, -0.87, -0.07], ["Hf", -0.35, -2.77, -2.35], ["Hf", -2.15, 2.94, 0.7], ["O", 1.26, -3.39, 1.01]], "+1": [["O", 1.63, -0.9, -0.04], ["O", 0.69, 0.81, -1.6], ["O", -0.69, -1.0, 1.5], ["O", -1.45, 1.2, -0.52], ["O", -1.05, -1.35, -0.98], ["O", 1.02, 1.47, 0.94], ["O", -1.29, 1.51, 2.15], ["Zr", 2.46, -0.23, -1.97], ["Hf", -2.24, -2.35, 0.69], ["Hf", -0.45, 2.36, -2.32], ["Zr", -2.74, -0.26, -1.94], ["O", 1.24, -1.75, -2.67], ["O", -3.46, -0.93, -0.08], ["Hf", -2.21, 2.78, 0.76], ["Hf", -0.45, -2.85, -2.38], ["O", 2.12, -1.73, 2.56]], "0": [["O", 1.55, -1.04, -0.14], ["O", 0.93, 1.44, 0.86], ["O", 0.61, 0.67, -1.7], ["O", -0.75, -1.14, 1.42], ["O", -1.55, 1.06, -0.64], ["O", -1.17, -1.5, -1.08], ["O", -1.41, 1.34, 2.04], ["Zr", 2.36, -0.39, -2.06], ["Hf", -0.54, 2.21, -2.42], ["Hf", -2.31, -2.47, 0.59], ["Zr", -2.8, -0.42, -2.02], ["O", 1.14, -1.89, -2.78], ["Hf", -2.3, 2.63, 0.65], ["Hf", 0.29, 2.2, 2.8], ["O", 2.02, -1.87, 2.47], ["O", 3.42, 1.18, -0.82]], "-2": [["O", 1.67, -1.06, -0.22], ["O", 0.98, 1.55, 0.78], ["O", 0.53, 0.66, -1.9], ["O", -0.98, -1.65, 1.63], ["O", -1.98, 1.22, -1.06], ["O", -1.46, -1.73, -1.21], ["O", -1.47, 1.15, 1.85], ["Zr", 2.23, -0.47, -2.14], ["Hf", -0.71, 2.12, -2.56], ["Hf", 0.21, 2.13, 2.66], ["Hf", -2.41, 2.51, 0.49], ["Hf", -2.44, -2.6, 0.51], ["Zr", -2.89, -0.46, -2.1], ["O", 1.02, -1.99, -2.84], ["O", 3.34, 1.12, -0.93], ["O", 1.92, -2.01, 2.39]]}}}, "notes": {"on all the methods": ["Charges from +2 to −2 were calculated, in a supercell of 72 atoms whose images lie 9.5 Å apart. There, at one mean-value k-point, away from Γ, VASP relaxed 73 defect structures with PBEsol, and then, with r²SCAN, the best at each charge that the defect held. A relaxation stops, often at its first step in the second functional, once it is predicted to gain under 4 meV more in the first or 8 meV in the second (16 after its first step), and that gain is counted. One that runs out of steps may have up to 50 meV left. The size correction (after Kumagai and Oba) uses a static permittivity of 16 to 21 by axis. Of the structures in PBEsol, 24 began from random distortions, at charges of +2, 0, −1 and −2, and ten of these came to no usable end. Where PBEsol left other forms near the best there, the lowest few were relaxed in r²SCAN too. Last, three in PBEsol began from the best structure of a nearby charge. That stage found no clearly lower state that is counted.", "The search didn't go past a charge of +2, at which two O are bonded to each other. Such a state can often take a further hole, so a higher charge may be stable.", "An electron that might trap itself beside it wasn't sought.", "This Ge has no valence electron left to give once the defect's charge is 0, so at +2 the further holes are on the host's atoms.", "Only the nearest neighbours are listed, so longer bonds may be left out.", "Every value leaves out spin–orbit coupling, which in r²SCAN hardly changes the host's gap.", "The host was relaxed with its symmetry kept. On a coarser k-mesh that both codes took, VASP's gap with the supercell's PAW files differs from our DFT code's in HSE06 by −0.027 eV (−0.5%), and in DD-RSH-CAM by −0.047 eV (−0.7%). The conduction-band bottom is set by our DFT code's gap, so depths below it from VASP's cells would change by as much against VASP's own.", "DD-RSH-CAM's share of exact exchange comes from the electronic permittivity in r²SCAN, and wasn't made self-consistent. Fitted to the screening in the random-phase approximation on r²SCAN's bands, its inverse range is 1.49 Å⁻¹.", "The search can still miss a lower structure. In 91 settled defects of a random sample, twelve further random starting structures at each charge that they held lowered the least energy at some Fermi level by over 0.1 eV in 11, in r²SCAN's first supercell. The median of those falls was 0.4 eV (17% of the gap), and the largest 1.9 eV. Counting unstable charges too, 27 of 424 states fell by over 0.1 eV. This record's values include no such further random structures.", "To scale any error here, 0.1 eV is 1.9% of this crystal's gap in HSE06. The tests and other runs of ours that the methods' notes cite mostly used earlier builds of the programs."], "on r²SCAN": ["Aligned by the mean electrostatic potential, HSE06's valence-band top lies 0.70 eV below r²SCAN's, and its conduction-band bottom 0.39 eV above r²SCAN's, whose gap is 4.29 eV with the supercell's settings. Unless it is said below, a deep level stays put while those edges move, so its depth changes by that edge's shift.", "With r²SCAN, VASP also relaxed the states that are stable or nearly so in a larger supercell, of 144 atoms whose images lie 12.4 Å apart, and corrected them likewise. That changed their energies by +0.06 eV at +2, +0.02 eV at +1 with the hole trapped, +0.03 eV at 0, +0.02 eV at −1 and +0.02 eV at −2. The results include those changes, while the structures and the relaxation that follows a capture are the first cell's. Any other charge takes the change of the nearest one that was repeated without a trapped carrier. Counting from the valence-band top, the first cell alone gave (+2/+1) at 0.76 eV; (+1/0) at 0.80 eV; (0/−2) at 3.70 eV.", "At the level (+1/0) the hole is localised on a single O (one with 1 Ge and 2 Hf neighbours). Its energy is taken from the orbital that it empties, in the distorted cell with that orbital filled, since r²SCAN would spread it out, and moves with the valence-band top from r²SCAN to HSE06. The level (0/−2) takes more than one electron at once (negative U), and there the charge −1 lies 0.17 eV higher.", "At a charge of 0, it has 6 O at 1.87 to 2.19 Å, where Zr had 7 O at 2.05 to 2.27 Å (of which 1 O is now 2.82 Å away). At a charge of +2, it has 6 O at 1.85 to 2.10 Å, where Zr had 7 O at 2.05 to 2.27 Å (of which 1 O is now 2.74 Å away), and lies 0.5 Å off the site, and one O atom has moved 1.1 Å off its site, and two O have formed a bond of 1.51 Å. At a charge of −2, it has 3 O at 1.99 to 2.08 Å, where Zr had 7 O at 2.05 to 2.27 Å (of which 4 O are now 2.52 to 2.63 Å away). At a charge of +1 the defect has the localised hole. 78% of its orbital is on one O. The O's bond to Ge, of 1.92 Å, lengthens by 0.10 Å, and its 2 bonds to Hf, of 2.17 Å, lengthen by between 0.14 and 0.22 Å. Another bond of 2.19 Å, between one Ge and one O, shortens by 0.22 Å.", "At a charge of −2 the defect can capture a hole from the valence-band top, which frees 3.52 eV. The atoms then move, by 1.8 amu^½ Å in mass-weighted distance, and give 1.08 eV to phonons, so the emission peaks at 2.44 eV. Of that relaxation, 0.31 eV is the correction for the cell's size, mostly for the ions' polarisation beyond it. The motion and its forces are only those within the cell. By the forces that set off that motion, the phonons' mean energy is 65 meV, and so the Huang–Rhys factor is 17. That makes the band 0.62 eV wide at half its height in the cold, and 0.68 eV at 300 K. The two states' parabolas cross 1.4 eV up, which is the classical barrier to capture without light. Any error in HSE06's gap passes into these energies. This capture is at the level (−1/−2), 3.52 eV above the valence-band top and 1.85 eV below the conduction-band bottom. That isn't among the levels above, since the state at a charge of −1 misses being stable by 0.17 eV where it comes nearest. In that state, with one unpaired electron and 46% of the atoms' spin on one Ge, it has 4 O at 1.89 to 2.44 Å, where Zr had 7 O at 2.05 to 2.27 Å (of which 3 O are now 2.39 to 2.66 Å away), and lies 0.3 Å off the site. Stiff modes rule the phonons' mean energy, so the Huang–Rhys factor is a lower bound. The hole is taken from its band's edge, though by this method it first traps itself in this crystal, by 0.35 eV, which would lower the zero-phonon line by as much. In our tests of an earlier version of this method in GaN, emission peaks were 0.15 to 0.9 eV too low, or 4 to 26% of its gap.", "By this method a hole also traps itself in the perfect crystal, by 0.35 eV, so no more than the rest of its depth binds it to the defect.", "O₂ is taken as no richer than at 1000 K and 1 bar, and all else is at 0 K. With the Fermi level less than 0.02 eV above the valence-band top, or less than 0.94 eV below the conduction-band bottom, its energy is below zero, so it would form until it had pushed the Fermi level back.", "By this method, but for the move of the valence-band top to HSE06's, the last hole at a charge of +2 is bound hardly more deeply, if at all, than one that traps itself in the perfect crystal, which gains 0.35 eV with its self-interaction avoided. So it may belong or pass to the host, and that charge may not be stable. The charge +1 is stable by only 0.04 eV, which is within this method's error, so it may not be stable at all. HSE06 often makes so wide a gap too narrow, by a few tenths of an eV or, in the widest, by over 2 eV, so levels may lie further from one edge or both than is given, and one just inside the true gap may be missed. The edges' error also passes into the formation energies of charged states, and of those with a shallow or localised carrier.", "At a charge of +2, some of the holes are in a bond between the host's own O atoms. In r²SCAN the lowest such bond that we found in the perfect crystal, calculated likewise, has its own level (+2/0) 0.42 eV above the valence-band top. To move two of the defect's holes into one far away would cost 0.68 eV at +2.", "The chemical potentials rest on energies at 0 K in r²SCAN, by our DFT code, of the elements, the host and any competing phases, each relaxed within its symmetry and searched for lower magnetic states in small cells. Those phases were picked from lists of known and predicted crystals by earlier calculations and learned potentials' estimates, so one may have been missed. Unmeasured cells that seem to be only the host with a little of the guest weren't counted.", "The formation energy depends only on the difference between the two chemical potentials, and other pairs may give the same.", "Between the charges +2 and 0 this Ge's Bader charge changes by only 0.05 e, so the carriers that make that difference probably lie mostly on the host's atoms."], "on HSE06": ["Our DFT code then relaxed the perfect cell and five of the defect's structures in HSE06, on the same lattice. The perfect cell's atoms moved by up to 0.02 Å, which gained 0.10 eV, and the defect's structures were given the same moves beforehand. The valence-band top and the gap of 5.45 eV are HSE06's by our DFT code for the crystal's own cell, whose atoms were relaxed likewise, but on a k-mesh and with its symmetry kept. That widened the gap by 0.07 eV.", "At each structure's end our DFT code searched for a lower electronic state, with the net spin free. The atoms were held in that search, so it can miss a state that is lower only once they have moved. For the states that count it found none more than 0.03 eV lower.", "With r²SCAN, VASP also relaxed the states that are stable or nearly so in a larger supercell, of 144 atoms whose images lie 12.4 Å apart, and corrected them likewise. That changed their energies by +0.06 eV at +2, +0.02 eV at +1, +0.03 eV at 0, +0.02 eV at −1 and +0.02 eV at −2. HSE06 wasn't run in that cell, and its energies at those charges are given the same changes. Any other charge takes the change of the nearest one that was repeated without a trapped carrier. Where its own hole is spread and not trapped, that state takes the change of the one without it.", "As the Fermi level rises through the gap, the defect's charge goes from +2 to 0, then −2. (+2/0) lies 0.94 eV above the valence-band top and 4.51 eV below the conduction-band bottom. It takes more than one electron at once (negative U), and there the charge +1 lies 0.40 eV higher. (0/−2) lies 3.80 eV above the valence-band top and 1.64 eV below the conduction-band bottom. It takes more than one electron at once (negative U), and there the charge −1 lies 0.20 eV higher.", "Counting from the valence-band top, the study from r²SCAN's energies, in HSE06's gap of 5.38 eV on r²SCAN's structure, has (+2/+1) at 0.72 eV; (+1/0) at 0.80 eV; (0/−2) at 3.69 eV. That study's energy at a charge of +1 isn't plain r²SCAN's, whose self-interaction tends to spread a carrier. The trapped hole's energy is taken from its orbital, as calculated in the same structure without that carrier.", "At a charge of 0, it has 6 O at 1.86 to 2.19 Å, where Zr had 7 O at 2.04 to 2.27 Å (of which 1 O is now 2.84 Å away). At a charge of −2, it has 3 O at 1.95 to 2.05 Å, where Zr had 7 O at 2.04 to 2.27 Å (of which 4 O are now 2.57 to 2.67 Å away), and lies 0.3 Å off the site.", "The defect's own relaxation in HSE06 gained 0.05 eV at +2, 0.03 eV at +1, 0.01 eV at 0, 0.05 eV at −1 and 0.03 eV at −2. With self-interaction taken out, the study in r²SCAN traps a hole 0.80 eV from the valence-band top, at a charge of +1. Methods can differ by half an eV or more on such a carrier, even on one structure.", "The following capture's numbers are only for information, and aren't settled, since one of its two states isn't counted as stable. At a charge of −2 the defect can capture a hole from the valence-band top, which frees 3.60 eV. The atoms then move, by 1.9 amu^½ Å in mass-weighted distance, and give 1.19 eV to phonons, so the emission peaks at 2.41 eV. Of that relaxation, 0.31 eV is the correction for the cell's size, mostly for the ions' polarisation beyond it. The motion and its forces are only those within the cell. By the forces that set off that motion, the phonons' mean energy is 67 meV, and so the Huang–Rhys factor is 18. That makes the band 0.66 eV wide at half its height in the cold, and 0.71 eV at 300 K. The two states' parabolas cross 1.2 eV up, which is the classical barrier to capture without light. Any error in HSE06's gap passes into these energies. This capture is at the level (−1/−2), 3.60 eV above the valence-band top and 1.85 eV below the conduction-band bottom. That isn't among the levels above, since the state at a charge of −1 misses being stable by 0.20 eV where it comes nearest. In that state, with one unpaired electron and 45% of the atoms' spin on one Ge, it has 3 O at 1.84 to 1.88 Å, where Zr had 7 O at 2.04 to 2.27 Å (of which 4 O are now 2.43 to 2.72 Å away), and lies 0.3 Å off the site.", "In the study in r²SCAN, but for the move of the valence-band top to HSE06's, the last hole at a charge of +2 is bound hardly more deeply, if at all, than one that traps itself in the perfect crystal, which gains 0.35 eV with its self-interaction avoided. So it may belong or pass to the host, and that charge may not be stable. HSE06 often makes so wide a gap too narrow, by a few tenths of an eV or, in the widest, by over 2 eV, so levels may lie further from one edge or both than is given, and one just inside the true gap may be missed.", "At a charge of +2, some of the holes are in a bond between the host's own O atoms. In HSE06 the lowest such bond that we found in the perfect crystal, calculated likewise, has its own level (+2/0) 0.58 eV above the valence-band top. To move two of the defect's holes into one far away would cost 0.71 eV at +2."], "on DD-RSH-CAM": ["Our DFT code then relaxed the perfect cell and five of the defect's structures in DD-RSH-CAM, on the same lattice. The perfect cell's atoms moved by up to 0.06 Å, which gained 0.20 eV, and the defect's structures were given the same moves beforehand. The valence-band top and the gap of 6.53 eV are DD-RSH-CAM's by our DFT code for the crystal's own cell, whose atoms were relaxed likewise, but on a k-mesh and with its symmetry kept. That widened the gap by 0.14 eV. DD-RSH-CAM's share of exact exchange falls from 100% at short range to 21% at long range, which is the inverse of the crystal's electronic permittivity, and is half way between at 0.3 Å. Where a band edge is made of d levels whose shell isn't full, DD-RSH-CAM's gap can be far too wide: by 1 to 3 eV in the monoxides from MnO to NiO (Liu et al., 2020, J. Phys.: Condens. Matter 32, 015502). In our tests it is 0.7 eV too wide in TiO₂, whose shell is empty, and in LiCoO₂, whose cobalt has no moment, it is 6.5 eV where HSE06 gives 4.2.", "At each structure's end our DFT code searched for a lower electronic state, with the net spin free. The atoms were held in that search, so it can miss a state that is lower only once they have moved. For the states that count it found none more than 0.03 eV lower.", "With r²SCAN, VASP also relaxed the states that are stable or nearly so in a larger supercell, of 144 atoms whose images lie 12.4 Å apart, and corrected them likewise. That changed their energies by +0.06 eV at +2, +0.02 eV at +1, +0.03 eV at 0, +0.02 eV at −1 and +0.02 eV at −2. DD-RSH-CAM wasn't run in that cell, and its energies at those charges are given the same changes. Any other charge takes the change of the nearest one that was repeated without a trapped carrier. Where its own hole is spread and not trapped, that state takes the change of the one without it.", "As the Fermi level rises through the gap, the defect's charge goes from +2 to 0, then −2. (+2/0) lies 1.68 eV above the valence-band top and 4.85 eV below the conduction-band bottom. It takes more than one electron at once (negative U), and there the charge +1 lies 0.23 eV higher. (0/−2) lies 4.57 eV above the valence-band top and 1.96 eV below the conduction-band bottom. It takes more than one electron at once (negative U), and there the charge −1 lies 0.21 eV higher.", "Counting from the valence-band top, the study from r²SCAN's energies, in HSE06's gap of 5.4 eV, has (+2/+1) at 0.72 eV; (+1/0) at 0.80 eV; (0/−2) at 3.69 eV. That puts (+2/+1) 4.66 eV, (+1/0) 4.58 eV and (0/−2) 1.68 eV below HSE06's conduction-band bottom. That study's energy at a charge of +1 isn't plain r²SCAN's, whose self-interaction tends to spread a carrier. The trapped hole's energy is taken from its orbital, as calculated in the same structure without that carrier.", "At a charge of 0, it has 6 O at 1.85 to 2.35 Å, where Zr had 7 O at 2.04 to 2.28 Å (of which 1 O is now 2.86 Å away). At a charge of −2, it has 3 O at 1.92 to 2.00 Å, where Zr had 7 O at 2.04 to 2.28 Å (of which 4 O are now 2.65 to 2.72 Å away), and lies 0.3 Å off the site.", "The defect's own relaxation in DD-RSH-CAM gained 0.08 eV at +2, 0.07 eV at +1, 0.07 eV at 0, 0.11 eV at −1 and 0.08 eV at −2. With self-interaction taken out, the study in r²SCAN traps a hole 0.80 eV from the valence-band top, at a charge of +1. Methods can differ by half an eV or more on such a carrier, even on one structure.", "The following capture's numbers are only for information, and aren't settled, since one of its two states isn't counted as stable. At a charge of −2 the defect can capture a hole from the valence-band top, which frees 4.36 eV. The atoms then move, by 1.9 amu^½ Å in mass-weighted distance, and give 1.19 eV to phonons, so the emission peaks at 3.17 eV. Of that relaxation, 0.32 eV is the correction for the cell's size, mostly for the ions' polarisation beyond it. The motion and its forces are only those within the cell. By the forces that set off that motion, the phonons' mean energy is 69 meV, and so the Huang–Rhys factor is 17. That makes the band 0.67 eV wide at half its height in the cold, and 0.72 eV at 300 K. The two states' parabolas cross 2.1 eV up, which is the classical barrier to capture without light. Any error in DD-RSH-CAM's gap passes into these energies. This capture is at the level (−1/−2), 4.36 eV above the valence-band top and 2.17 eV below the conduction-band bottom. That isn't among the levels above, since the state at a charge of −1 misses being stable by 0.21 eV where it comes nearest. In that state, with one unpaired electron and 49% of the atoms' spin on one Ge, it has 3 O at 1.81 to 1.84 Å, where Zr had 7 O at 2.04 to 2.28 Å (of which 4 O are now 2.47 to 2.77 Å away), and lies 0.4 Å off the site.", "In the study in r²SCAN, but for the move of the valence-band top to HSE06's, the last hole at a charge of +2 is bound hardly more deeply, if at all, than one that traps itself in the perfect crystal, which gains 0.35 eV with its self-interaction avoided. So it may belong or pass to the host, and that charge may not be stable.", "At a charge of +2, some of the holes are in a bond between the host's own O atoms. In DD-RSH-CAM the lowest such bond that we found in the perfect crystal, calculated likewise, has its own level (+2/0) 1.29 eV above the valence-band top. To move two of the defect's holes into one far away would cost 0.78 eV at +2."]}, "run_times": ["HSE06 single point, with a search for lower states, in our DFT code, 2 runs (72 atoms): 518 to 1,051 s each on 8 vCPUs (AMD EPYC, Intel Xeon).", "HSE06 relaxation, with a search for lower states, in our DFT code, 6 runs (72 atoms): 307 to 2,737 s each on 8 vCPUs (AMD EPYC, Intel Xeon).", "HSE06 band edges of the host in our DFT code (12 atoms): 26 s on 16 vCPUs (AMD EPYC).", "HSE06 relaxation of the host's own cell in our DFT code (12 atoms): 180 s on 8 vCPUs (Intel Xeon).", "HSE06 band edges of the host in our DFT code (12 atoms): 40 s on 8 vCPUs (AMD EPYC).", "DD-RSH-CAM single point, with a search for lower states, in our DFT code, 2 runs (72 atoms): 738 to 1,243 s each on 8 vCPUs (AMD EPYC, Intel Xeon).", "DD-RSH-CAM relaxation, with a search for lower states, in our DFT code, 6 runs (72 atoms): 609 to 3,028 s each on 8 vCPUs (AMD EPYC, Intel Xeon).", "DD-RSH-CAM band edges of the host in our DFT code (12 atoms): 32 s on 16 vCPUs (AMD EPYC).", "DD-RSH-CAM relaxation of the host's own cell in our DFT code (12 atoms): 278 s on 8 vCPUs (Intel Xeon).", "DD-RSH-CAM band edges of the host in our DFT code (12 atoms): 132 s on 8 vCPUs (AMD EPYC).", "HSE06 single point of a reference in our DFT code, 2 runs (2 atoms): 20 to 41 s each on 8 vCPUs (AMD EPYC).", "r²SCAN single point, with a search for lower states, in our DFT code, 5 runs (72 atoms): 38 to 306 s each on 8 vCPUs (AMD EPYC, Intel Xeon).", "r²SCAN single point of a reference in our DFT code, 2 runs (2 atoms): 4 to 8 s each on 8 vCPUs (AMD EPYC).", "G₀W₀ of the host in our DFT code (12 atoms): 14 s on 16 vCPUs (AMD EPYC).", "G₀W₀ of a doped supercell in our DFT code, 2 runs (72 atoms): 118 to 121 s each on 16 vCPUs (AMD EPYC)."]}